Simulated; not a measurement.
{"formula": "Ag5GaSn", "space_group": "C2/c", "property": "Bader charges", "method": {"name": "r²SCAN, with Bader's analysis of the density", "program": "our DFT code", "known_error": "In our tests on over 100 crystals, our DFT code's and VASP's mean charges of an element differed by 0.01 e in the median, and by about 0.3 e at most, in perchlorates, where our DFT code's match a calculation with all the electrons."}, "notes": ["Sites are numbered by element in the order of the structure's list, and are given only where an element's atoms differ by 0.05 e or more.", "A Bader charge is not an oxidation state: in a salt it's usually smaller, and in an alloy it also counts how the atoms share the space.", "Our own script averages the atoms' charges, and gives any maximum of the density on a bond between two like atoms of a non-metal or metalloid to those atoms.", "Electrons between the atoms, as in an electride, count as an atom's unless the density has a maximum there.", "The values leave out spin–orbit coupling.", "The remaining notes are on the crystal's structure and ground state.", "r²SCAN puts grey tin, the reference for Sn, about 0.1 eV per atom too far below white tin, the metal (against the real difference in Mehl et al., arXiv:2010.07168). So a metal's formation energy can be about 0.1 eV too high for each Sn atom, as our fit to measured intermetallics also finds, with a wide scatter. That changes its energy above the hull only where elemental Sn is a competing phase."], "structure": {"cell": {"a": 12.451, "b": 7.809, "c": 5.341, "beta": 98.94}, "sites": [["Ag", "4e", 0, 0.6039, 0.25], ["Ag", "8f", 0.1007, 0.0613, 0.6438], ["Ag", "8f", 0.1842, 0.4011, 0.4937], ["Ga", "4e", 0, 0.2504, 0.25], ["Sn", "4c", 0.25, 0.25, 0]], "relaxed_in": "r²SCAN", "starting_structure": "a calculated one from the Alexandria database"}, "values": {"mean_charges_e": {"Ag": -0.1, "Ga": 0.27, "Sn": 0.24}, "charges_of_unlike_sites_e": {"Ag1": -0.05, "Ag2": -0.11, "Ag3": -0.11}, "mean_basin_volumes_Å3": {"Ag": 18.1, "Ga": 16.0, "Sn": 21.8}}, "ground_state": {"method": "r²SCAN", "program": "our DFT code", "energy_above_hull_meV_per_atom": 38, "magnetic_order": "none"}, "run_times": {"this_property": ["Our DFT code, r²SCAN single point with Bader charges (14 atoms, 336 k-points): 35 s on 16 vCPUs (Intel Xeon)."]}}